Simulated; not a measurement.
{"formula": "SiC", "space_group": "P3m1", "property": "point defect", "of": {"defect": "V on Si's site", "site": ["Si", "1b", "1/3", "2/3", 0.6005]}, "method": {"name": "r²SCAN supercell at one k-point, searched from several starting structures in PBEsol, corrected for its size, and set against HSE06's band edges", "program": "VASP 6.6.1, with our DFT code for the band edges and the permittivity, and pydefect 0.10.1 for the correction", "known_error": "Twenty-nine levels of Ti to Cu, nearly all in tetrahedral semiconductors, were 0.2 eV from measured ones on average, but both in gaps of over 3.5 eV were 0.8 too high; formation energies were 0.5 eV off for Schottky and Frenkel pairs, nearly all in halides, and a like calculation of neutral oxygen vacancies was 0.8 eV off."}, "notes": ["Where V has a partly filled d or f shell, its levels are less sure, since r²SCAN misplaces such a shell.", "The remaining notes are on the crystal's structure and ground state.", "The gap in r²SCAN is typically 20 to 30% too narrow, by our tests."], "caution": "Some of these results are doubtful; see the notes after them.", "values": {"host_band_gap_eV": 2.63, "stable_charges": [1, 0, -1], "transition_levels": [{"charges": "+1/0", "above_valence_band_eV": 1.52, "below_conduction_band_eV": 1.11}, {"charges": "0/-1", "above_valence_band_eV": 2.28, "below_conduction_band_eV": 0.35}], "formation_energy_with_fermi_level_at_valence_band_top_eV": {"+1": 1.23, "0": 2.75, "-1": 5.04}, "formation_energy_with_fermi_level_in_mid_gap_eV": 2.55, "growth_for_these_energies": {"favours_the_defect": "most", "chemical_potentials_from_elements_at_0_K_eV": {"V": -1.21, "Si": -0.6}, "in_equilibrium_with": ["elemental C", "solid V₆C₅ from the Materials Project"]}, "unpaired_electrons": {"+1": 0, "0": 1, "-1": 2}, "capture_of_a_carrier": {"charge_before": 0, "captures": "hole", "zero_phonon_line_eV": 1.52, "relaxation_energy_eV": 0.34, "mean_phonon_energy_meV": 90, "huang_rhys_factor": 3.7, "classical_barrier_to_nonradiative_capture_eV": 1.04, "emission_peak_if_radiative_eV": 1.19, "emission_width_at_300_K_eV": 0.42}}, "measured": ["Measured on SiC (6H, P63mc): defect level above the valence band 1.6 eV (for V, donor, D0/D+, photo-ESR).", "Measured on SiC (6H, P63mc): defect level above the valence band 2.4 eV (for V, acceptor).", "Measured on SiC (6H, P63mc): defect level above the valence band 1.31 eV (for V, donor).", "Measured on SiC (6H, P63mc): defect level below the conduction band 1.59 eV (single crystal, for V, donor, Si site, optical admittance spectroscopy).", "Measured on SiC (6H, P63mc): defect level below the conduction band 865 meV (single crystal, for V, acceptor, h site, photoinduced transient spectroscopy).", "Measured on SiC (4H, P63mc): defect level below the conduction band 1.73 eV (single crystal, for V, donor, V4+/V5+, Si site, optical energy, optical admittance spectroscopy).", "Measured on SiC (6H, P63mc): defect level below the conduction band 780 meV (for V, 150 to 320 K, vanadium acceptor, k2 site, tentative assignment, Laplace photocurrent transient spectroscopy).", "Measured on SiC (6H, P63mc): defect level below the conduction band 0.66 eV (single crystal, for V, acceptor, substitutional on Si site, temperature-dependent resistivity)."], "structure": {"cell": {"a": 3.078, "c": 12.593}, "sites": [["Si", "1a", 0, 0, 0], ["Si", "1a", 0, 0, 0.4005], ["Si", "1b", "1/3", "2/3", 0.2001], ["Si", "1b", "1/3", "2/3", 0.6005], ["Si", "1c", "2/3", "1/3", 0.8003], ["C", "1a", 0, 0, 0.15], ["C", "1a", 0, 0, 0.5509], ["C", "1b", "1/3", "2/3", 0.3505], ["C", "1b", "1/3", "2/3", 0.7505], ["C", "1c", "2/3", "1/3", 0.9503]], "relaxed_in": "r²SCAN", "starting_structure": "a calculated one from the Materials Project"}, "ground_state": {"method": "r²SCAN", "program": "our DFT code", "energy_above_hull_meV_per_atom": 0, "magnetic_order": "none"}, "notes_on_the_results": {"notes": ["Charges from +1 to −1 were calculated, in a supercell of 120 atoms whose images lie 10.7 Å apart. There, at one mean-value k-point, away from Γ, VASP relaxed 16 defect structures with PBEsol, and then, with r²SCAN, the best at each charge that the defect held. A relaxation stops, often at its first step in the second functional, once it is predicted to gain under 4 meV more in the first or 8 meV in the second, and that gain is counted. One that runs out of steps may have up to 50 meV left. The size correction (after Kumagai and Oba) uses a static permittivity of 9.8 to 10.2 by axis. Of three sites it is on the one that is lowest at a charge of +1, by 0.04 and 0.06 eV in PBEsol. Its other charges were started only there, and on another site its levels may differ. Of the five sites that Si has, only three were calculated.", "Aligned by the mean electrostatic potential, HSE06's valence-band top lies 0.49 eV below r²SCAN's, and its conduction-band bottom 0.02 eV above r²SCAN's, whose gap is 2.12 eV with the supercell's settings. Unless it is said below, a deep level stays put while those edges move, so its depth changes by that edge's shift.", "At a charge of +1, it has 4 C at 1.92 Å, where Si had 4 C at 1.89 Å. At a charge of 0, with one unpaired electron and 86% of the atoms' spin on one V, it has 4 C at 1.96 to 2.00 Å, where Si had 4 C at 1.89 Å. At a charge of −1, with two unpaired electrons and 89% of the atoms' spin on one V, it has 4 C at 2.01 to 2.06 Å, where Si had 4 C at 1.89 Å.", "At a charge of 0 the defect can capture a hole from the valence-band top, which frees 1.52 eV. The atoms then move, by 0.7 amu^½ Å in mass-weighted distance, and give 0.34 eV to phonons, so the emission peaks at 1.19 eV. Of that relaxation, 0.09 eV is the correction for the cell's size, mostly for the ions' polarisation beyond it. The motion and its forces are only those within the cell. By the forces that set off that motion, the phonons' mean energy is 90 meV, and so the Huang–Rhys factor is 3.7. That makes the band 0.41 eV wide at half its height in the cold, and 0.42 eV at 300 K. The two states' parabolas cross 1.0 eV up, which is the classical barrier to capture without light. Any error in HSE06's gap passes into these energies. Stiff modes rule the phonons' mean energy, so the Huang–Rhys factor is a lower bound. This isn't the light of a transition within V's own d or f shells, which wasn't calculated. In our tests in GaN, this method's emission peaks were 0.15 to 0.9 eV too low.", "Only the nearest neighbours are listed, so longer bonds may be left out. HSE06 often makes so wide a gap too narrow, by a few tenths of an eV or, in the widest, by over 2 eV, so levels may lie further from one edge or both than is given, and one just inside the true gap may be missed. The edges' error also passes into the formation energies of charged states, and of those with a shallow or localised carrier.", "Another form of this crystal is 1 meV per atom lower, so this one may be unstable to a distortion that this supercell can't hold.", "The remaining notes are on the crystal's structure and ground state.", "Another structure of this formula is level with the crystal within the error of its estimate. The estimate rests on a stored DFT result in VASP's r²SCAN, shifted by a fit to the scale of our DFT code's r²SCAN. Only the shift depends on a structure that a learned potential relaxed."]}, "run_times": {"this_property": ["Our DFT code, r²SCAN single point (10 atoms, 144 k-points): 7 s on 4 vCPUs (AMD EPYC).", "Our DFT code, HSE06 single point with band energies (10 atoms, 144 k-points, bands at 1 k-point): 27 s on 16 vCPUs (AMD EPYC).", "Our DFT code, r²SCAN single point with band energies (10 atoms, 225 k-points, bands at 4 k-points): 5 s on 4 vCPUs (AMD EPYC).", "Our DFT code, r²SCAN DFPT Γ-point phonons, permittivity and Born charges with their ground state (10 atoms, 144 k-points, further k-points of its own for the field's response): 15 s on 16 vCPUs (AMD EPYC).", "pydefect, finite-size charge corrections, 17 runs: 2 to 3 s each on 4 vCPUs (AMD EPYC), summing to 43 s.", "Its runs, timed or not, include those on the perfect crystal, and any on an element, but not those behind its hull of competing phases."]}}